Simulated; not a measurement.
{"formula": "Rb2Sr2WO6", "space_group": "C2/m", "property": "spin–orbit splittings at the band edges", "method": {"name": "r²SCAN with spin–orbit coupling", "program": "dft", "known_error": "In our tests on 11 semiconductors with no atom heavier than tellurium, r²SCAN's split-off energies were typically 5% under the measured ones (in Carrier and Wei, arXiv:cond-mat/0403409), while its gaps are usually too narrow, and its spin splittings have had only one test against measurement (Sakano et al., arXiv:1205.3005)."}, "notes": ["The bands, and so the gap, were made self-consistent with spin–orbit coupling, with no atom moved.", "The crystal has an inversion, which with time reversal keeps every level twofold, so no band's spins are split.", "Coordinates of k are in the reciprocal axes of the conventional cell.", "The remaining notes are on the crystal's structure and ground state.", "In a wide-gap oxide of Ti, V, Nb, Ta, Mo or W, the gap in r²SCAN is typically 0 to 15% below the measured edge of absorption, by our tests."], "values": {"r²SCAN_gap_without_the_coupling_eV": 3.66, "r²SCAN_gap_with_the_coupling_eV": 3.63, "valence_top_at": "zone-boundary point k = (0, 1, 0)", "conduction_bottom_at": "Γ", "valence_spin_splitting_meV": 0, "valence_spin_splitting_coefficient_α_eV_Å": 0, "conduction_spin_splitting_meV": 0, "conduction_spin_splitting_coefficient_α_eV_Å": 0}, "structure": {"cell": {"a": 6.132, "b": 10.284, "c": 6.764, "beta": 106.18}, "sites": [["Rb", "4g", 0, 0.1674, 0], ["Sr", "4h", 0, 0.3372, 0.5], ["W", "2c", 0, 0, 0.5], ["O", "4i", 0.2062, 0, 0.3274], ["O", "8j", 0.1846, 0.1362, 0.6658]], "relaxed_in": "r²SCAN", "starting_structure": "a calculated one from the Alexandria database"}, "ground_state": {"method": "r²SCAN", "program": "dft", "energy_above_hull_meV_per_atom": 63, "magnetic_order": "none"}, "notes_on_the_results": {"notes": ["Without the coupling, neither edge is a threefold level that lies clear of the other bands, so no split-off energy is given."]}, "run_times": {"this_property": ["r²SCAN+SOC single point with band energies (11 atoms, 48 k-points, with a search for the band edges over many further k-points): 14 s on 16 vCPUs (Intel Xeon)."]}}